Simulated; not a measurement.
{"formula": "Ca4Mg4O(PO4)4F3", "space_group": "C2", "property": "refractive index and optical absorption", "method": {"name": "r²SCAN by independent particles, moved to HSE06's gap, without excitons, local fields, phonons or spin–orbit coupling", "program": "dft", "known_error": "We have no test on magnets, and in our tests on 54 other crystals with direct gaps over 1.2 eV, it missed the refractive index measured below the gap by 3% on average."}, "notes": ["In a magnet one shift for all transitions is crude, and those within an ion's own shell, which colour many such crystals, are missing.", "The onsets share the error of HSE06's gap. We have no test on such magnets, and in our tests on 44 magnetic insulators of 3d metals HSE06 missed the measured gap by 0.7 eV on average.", "Coordinates of k are in the reciprocal axes of the conventional cell.", "The remaining notes are on the crystal's structure and ground state.", "Where the moments lie on non-metals, the gap in r²SCAN can be far narrower than a hybrid functional's.", "r²SCAN can choose the wrong magnetic order, or give one to a crystal that really has none."], "caution": "The crystal's structure or ground state is in some doubt; see the notes after the results.", "values": {"refractive_index_at_long_wavelengths": 1.61, "electronic_permittivity": 2.6, "refractive_index_at_589_nm": 1.63, "refractive_index_at_589_nm_by_polarisation": {"at 9° from a": 1.61, "along b": 1.63, "nearly perpendicular to the ab plane": 1.64}, "birefringence_at_long_wavelengths": 0.022, "birefringence_at_589_nm": 0.031, "abbe_number": 46, "onset_of_direct_absorption_at_1_per_μm_eV": 3.48, "onset_above_band_gap_eV": 0.01, "onset_of_direct_absorption_at_10_per_μm_eV": 9.36, "direct_absorption_at_589_nm_per_μm": 0, "efficiency_of_an_ideal_solar_cell_0.5_μm_thick_by_direct_absorption_percent": 1.3}, "structure": {"cell": {"a": 12.967, "b": 8.759, "c": 6.495, "beta": 95.39}, "sites": [["Ca", "2a", 0, 0, 0], ["Ca", "2b", 0, 0.4961, 0.5], ["Ca", "4c", 0.2452, 0.3225, 0.2443], ["Mg", "4c", 0.1249, 0.1586, 0.6235], ["Mg", "4c", 0.1278, 0.6594, 0.1227], ["P", "2a", 0, 0.3388, 0], ["P", "2b", 0, 0.8383, 0.5], ["P", "4c", 0.2483, 0.4801, 0.7475], ["O", "2a", 0, 0.7456, 0], ["O", "4c", 0.0604, 0.4384, 0.1675], ["O", "4c", 0.0605, 0.9389, 0.6664], ["O", "4c", 0.0766, 0.7312, 0.4017], ["O", "4c", 0.0789, 0.2325, 0.9073], ["O", "4c", 0.1704, 0.0851, 0.3404], ["O", "4c", 0.1695, 0.5893, 0.8358], ["O", "4c", 0.1894, 0.3798, 0.5783], ["O", "4c", 0.1962, 0.8779, 0.0832], ["F", "2b", 0, 0.242, 0.5], ["F", "4c", 0.2489, 0.0756, 0.7506]], "relaxed_in": "r²SCAN", "starting_structure": "a calculated one from the Alexandria database"}, "ground_state": {"method": "r²SCAN", "program": "dft", "energy_above_hull_meV_per_atom": 38, "magnetic_order": "ferromagnetic", "kind_of_order_is_decided_in_this_method": false}, "notes_on_the_results": {"notes": ["Every transition is moved up by 1.53 eV, which makes the least direct gap 3.48 eV, as in HSE06. That is also its band gap, to within 0.02 eV.", "The transition across r²SCAN's least direct gap, at a point near k = (0.33, 0, −0.2), is weak: its Kane energy 2|p|²/m is 0.02 eV, as a mean over polarisations. No transition at that point up to 3.0 eV higher has a mean Kane energy of 1 eV.", "The polarisations' onsets lie close together: their spread, from where one reaches 1 per μm to where all do, is 0.03 eV.", "Up to 10 eV, the mean ε₂, smoothed by 0.1 eV, has peaks of 0.32 at 3.6 eV and 0.23 at 5.5 eV.", "The remaining notes are on the crystal's structure and ground state.", "The magnetic order is undecided, since the lowest states are too close to rank with confidence."]}, "run_times": {"this_property": ["HSE06 single point with band energies (32 atoms, 36 k-points, bands at 7 k-points, spin-polarised): 2.2 min on 16 vCPUs (AMD EPYC).", "r²SCAN single point with independent-particle optics (32 atoms, 144 k-points, 217 bands, k·p interpolation between the k-points, spin-polarised): 2.6 min on 16 vCPUs (AMD EPYC).", "r²SCAN single point with independent-particle optics (32 atoms, 144 k-points, 1 k-point for the optics, 64 empty bands, spin-polarised): 2.0 min on 16 vCPUs (AMD EPYC).", "Together these used 1.8 vCPU-hours."]}}